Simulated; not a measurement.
{"formula": "Ir", "space_group": "Fm-3m", "property": "dilute substitutional solute", "of": {"solute": "Bi"}, "method": {"name": "r²SCAN supercell, relaxed in a fixed cell and corrected for its strain", "program": "dft", "known_error": "In pure non-magnetic metals, plain r²SCAN missed 22 measured heats of solution by 0.13 eV on average and up to 0.5, 32 changes of volume by 0.6 Å³ and up to 3.8, with transition metals' the worst, and 18 bindings with a vacancy by 0.07 eV and up to 0.2, and all three heats at saturation were 0.3 to 0.7 eV too high."}, "notes": ["One atom of Bi took the place of one of Ir in a supercell of 48 atoms that repeats every 9.4 Å, and the atoms were relaxed in the fixed cell.", "No site between the atoms was calculated. Each relaxation kept its starting symmetry, so a lower form with less would have been missed. Zero-point motion and the entropy of vibrations are left out.", "The values leave out spin–orbit coupling."], "caution": "The crystal's structure or ground state is in some doubt; see the notes after the results.", "values": {"replaces": "Ir", "heat_of_solution_from_its_element_eV": 2.94, "heat_of_solution_at_saturation_eV": 3.02, "change_of_volume_Å3_per_solute_atom": 8.3, "strongest_binding_with_a_neighbouring_vacancy_eV": 0.71}, "structure": {"cell": {"a": 3.844}, "sites": [["Ir", "4a", 0, 0, 0]], "relaxed_in": "r²SCAN", "starting_structure": "a measured one from the Crystallography Open Database"}, "ground_state": {"method": "r²SCAN", "program": "dft", "energy_above_hull_meV_per_atom": 0, "magnetic_order": "none"}, "notes_on_the_results": {"notes": ["Its heat of solution is 2.94 eV, counted from rhombohedral Bi (space group R-3m). At saturation the heat is 3.02 eV, with a chemical potential, counted from the element at 0 K, of −0.09 eV for Bi, in equilibrium with solid IrBi₂ from the Materials Project. The higher that is, the less dissolves.", "Relaxing moves the nearest atoms: 12 Ir by 0.06 Å outwards on average. By the cell's stress and the host's bulk modulus, each atom of Bi would swell the crystal by 8.3 Å³, or 59% of a mean atom's volume. For the fixed cell's strain, 0.08 eV has been taken off its energy there. No moment was put on the solute.", "Its binding energy with a vacancy of Ir at 2.72 Å is 0.71 eV, so they attract. There the Bi moves 0.25 Å towards the empty site. That is counted from the solute and the vacancy in cells of their own, with every cell corrected for its strain.", "The remaining notes are on the crystal's structure and ground state.", "Learned potentials relaxed some other structures of this formula and put them higher, and DFT didn't calculate them, so one may still be lower."]}, "run_times": {"this_property": ["Choice of a supercell: 4 s on 16 vCPUs (AMD EPYC).", "r²SCAN single point, 3 runs (1 atom, 10,368 k-points): 27 to 28 s each on 4 vCPUs (AMD EPYC), summing to 82 s.", "r²SCAN single point, 6 runs: from 50 s (48 atoms, 3×3×3 k-mesh, spin-polarised) to 4.7 min (47 atoms, 6×6×6 k-mesh) on 16 vCPUs (AMD EPYC), summing to 15 min.", "r²SCAN relaxation in a fixed cell, 6 runs (3×3×3 k-mesh): from 30 s to 1.8 min (both of those: 47 atoms, 5 steps) on 16 vCPUs (AMD EPYC), summing to 5.0 min.", "Together these used 5.3 vCPU-hours.", "Its runs, timed or not, include those on the perfect crystal, but not any shared ones behind its elements' energies and its competing phases."]}}